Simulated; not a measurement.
{"film": "CuAl2", "face": "θ-CuAl₂(001)", "precursor": "Cu(P(CH3)3)Cp", "co_reactants": ["Al(N(CH3)2)3", "H2"], "abbreviations": {"CpH": "cyclopentadiene, C5H6", "Cp": "cyclopentadienyl, C5H5"}, "about": "A calculated cycle of thermal atomic layer deposition (ALD), in growth on one face of the film itself, so it says nothing of nucleation on another material. Its values are calculated, and use a measurement only where they say so. The precursor and the process may never have been tried, and volatility wasn't calculated. * marks an adsorbed species, (g) a gas and (s) a solid. Formulas show which atoms are joined, and no multiple bonds.", "caveat": "In rev-vdW-DF2's tests of this slab with Cl, CO and an adatom, a finer k-mesh than the energies' moved an energy of adsorption by up to 0.07 eV (5.8%), a wider cell (where the site was the same) by 0.02 eV (1.8%), and more held layers by 0.10 eV (8.0%), where the percentages are of those energies' mean size. The film is taken to be this form of the crystal, though it may grow in another, or be amorphous.", "series": ["Thermal ALD on θ-CuAl₂(001) with Al(N(CH3)2)3 and then H2, in which the metal's precursor changes", "Thermal ALD on θ-CuAl₂(001) from Cu(P(CH3)3)Cp, in which the co-reactant changes", "Thermal ALD from Cu(P(CH3)3)Cp and Al(N(CH3)2)3 and then H2, in which the film or its face changes"], "conditions": "Cu(P(CH3)3)Cp at 10 Pa for 2 s, then Al(N(CH3)2)3 at 100 Pa for 10 s, then H2 at 100 Pa for 10 s, each followed by 5 s in vacuum. Single Al(N(CH3)2)3 units are in equilibrium with larger molecules, which are taken to land as such units with no barrier.", "method": {"slab": "The slab was cut from the crystal at rev-vdW-DF2's lattice (a = 6.044, c = 4.870 Å), and is 7.1 Å thick, with its lowest 55% of atoms held and Al outermost. In rev-vdW-DF2 it had the lowest surface energy of 29 endings of 9 low-index faces that aren't polar, each in its smallest cell, at chemical potentials midway between those of the film's equilibria with its two neighbouring solids.", "dft": "Plane-wave PAW DFT in our DFT code. Each adsorbed fragment and each step was calculated alone on a slab about 11 to 14 Å wide. Learned potentials proposed poses and paths, and rev-vdW-DF2 gave the structures and the adsorbates' harmonic vibrations. r²SCAN+rVV10, optB88-vdW and RPBE are single points on those. optB88-vdW is close kin to rev-vdW-DF2, so their agreement shows little. RPBE has no dispersion, and can leave a molecule unbound on those structures, which acts as a false barrier to its landing, so its kinetics means little for bulky precursors.", "network": "The steps were listed by rule: the loss of each ligand, the scissions of small fragments, chosen transfers of H and of ligands, and the ways to volatile products. A step outside that list may be faster. A metal complex or silane that any of our cycles doses is taken only in the pose in which it lands, even where a step makes it on the face. Some have a form that is lower by 0.2 to about 2 eV, so such a step can be far too slow. A larger ligand breaks down only by the one or two routes that a rough search with the learned potential PET-MAD found easiest, and takes H in one order. That choice matters: for one Ru precursor, adding other cycles' carbon fragments cut the growth 7 to 600 times, and the precursor's own deposition thousands of times. The co-reactant by itself runs on all this cycle's steps, which depend on the precursor's ligands, so its own deposit, and whether growth counts as self-limited, can differ greatly between cycles on one face.", "rates": "Harmonic transition-state theory, on the adsorbates' own modes less a saddle's lowest, with those under 50 cm⁻¹ raised to that, and ideal gases with their full entropy. There's no tunnelling, and equivalent paths count once. Diffusion and a molecule's landing in its adsorbed state are assumed to have no barrier. An atom joins or leaves a solid, with no barrier, as a bare adatom. On a flat face a lone one usually lies well above the solid, so the last ligand may leave more easily at a real step or island. A metal atom can also do so with one of the face's O, as at a kink, and in a further run with one halogen. Either can give etching, which may or may not be real. Where DFT's layers of a compound film's own elements, or of Al or Zn, gather into islands, atoms also pass straight between those and the solids, which can speed etching as well as growth, though a step's values are a lone adatom's. Other atoms first have to leave theirs.", "simulation": "Our own mean-field rate equations, with 15 sites a nm² and nothing fitted to measurements, ran from the clean face for up to 100 cycles. Residues can go on building up for thousands, so even a growth that isn't marked as still changing may later fall, or stop. By-products never return, one with a metal, Si or B but no C or H leaves no faster than its vapour pressure in that functional allows (where it isn't also a reactant, and the calculated solids and 100 Pa of O2 can make it up; RPBE's is often many powers of ten above the others', and can give false etching), and the face keeps its structure. In a cycle, residues stay on top and block the face, and a solid that their chemical potentials favour is only noted. The precursor was also run by itself, on the steps that all its cycles on this face share, and once more with its metal's carbides, nitrides, oxides and phosphides free to grow and one atomic layer of the film within reach. Any carbon of its own can also become graphite, with no barrier, in a third such run, and in no other. In those three its own O, and its N except on a nitride, are crowded as its other fragments are. No other solid has a surface of its own, so the model can miss the growth of an oxide that ends a real window. The cycles ended sooner only where they repeated exactly, or were very slow to integrate. Any others are marked as still changing if their deposit varied by over 5% plus 0.005 atoms a nm² in the last 30, unless they swing. A swing's mean can depend on the time steps. The metal and each calculated compound of the film's two elements can grow, with no barrier to nucleation or to mixing, though a bare metal atom reaches a compound only through its pure solid, and one atomic layer of the earlier film can react in each cycle, or in the whole of a reactant's run by itself. Many windows rest on that depth. Bare foreign adatoms that are under 1e-20 a site name no solid, unless the face also holds islands of them, or bare carbon chains.", "crowding": "A fragment's binding weakens as in DFT's layers of it, or of one with the same two or more atoms other than H, and steeply beyond the densest, which a small cell can make too sharp for a large ligand. Any other, and NH3, is raised by the layer's spreading pressure times its van der Waals footprint, and if it's volatile by at most its binding. Any attraction in DFT's layers is left out, unless single atoms gather into islands. A gas with a calculated vapour pressure counts as volatile above 1e-4 Pa, a sharp switch that can itself start or stop the growth. Only this cycle's own layers lend their curves, so another cycle on this face may crowd the same fragment differently. A molecule that may lie on top of the layer takes almost no room, so one that evaporates slowly can pile up past a layer. A metal complex's saddle is raised as its reactants are, and any other by the mean of its two sides. There are no hydrogen bonds between unlike species, so NH3 and H2O are hindered too much. In 5678 of our rev-vdW-DF2 calculations of a fragment or a saddle in a layer of another, made after this rule was chosen, the mean rise was 0.52 eV, and 0.80 eV by this rule, whose mean error was 0.50 eV (77% of the rises' mean size). 40% of those layers were of O, CO, Cl or F, and 75% on pure metals. A full layer can jam, since a step's products need their whole size in it, which can give a false lack of growth. Growth can be very sensitive to those sizes: making one residue 7% smaller cut one cycle's a hundredfold, and giving fragments that differ only in H their own sizes, in place of one, moved some onsets by over 200 K, in several functionals alike. The model also assumes that H crowds only H, that bare metal atoms crowd only each other, that a co-reactant's own O, N, halogen, Si, B, Al or Zn species crowd only each other (but for O beside a halide or oxide precursor), and that all the rest crowd each other. In DFT's layers those groups do crowd each other. The assumption stands in for a real layer's defects and for reactions on top of it, so the groups' amounts can add up to more than a real face holds. One further run has a single group. Where a layer was calculated in two cells, and its lone fragment binds more strongly in the wider one than in the narrower, that gain is left out, as is any smaller repulsion."}, "checks_against_measurements": ["This model missed our pass mark against published processes (70% of each outcome right, and temperatures within 50 K, better than guessing their median and 75% in order). So did an earlier version, whose cases guided its changes. It ran at its own doses, on flat faces, and is fitted to no case, but wasn't built blind to any. Growth counted, self-limited or not, at any temperature that the paper tried, unless one foreign solid stayed favoured. The figures are rev-vdW-DF2's. Its new cases are too few for a pass. Of 6 processes that grew the metal, it grew it in 3, but all of those are just old cases with one more dose. In 6 that grew an oxide or a nitride, it grew no metal, but nothing else either. For 7 precursors, its temperatures of decomposition were a mean 219 K from the published ones (42% of the absolute temperature; +162 K with its sign), or 120 K (23%; +40 K) if their carbon can become graphite, against 85 K for guessing their median. Many of the published ones are only upper bounds, and one is disputed. On the old cases, which are no test of the changes, it grew the metal in 19 of the 24 that did (RPBE in 4, and rev-vdW-DF2 in 2 if every adsorbate crowds every other), and wrongly in 3 of the 11 that didn't. It was off by 78 K (16%; +58 K) in 18 lowest reported temperatures of growth, against 47 K for guessing, and by 267 K (50%; +255 K) in 8 of decomposition, or 126 K (24%; +37 K) with graphite, against 86 K. Temperatures outside 50 to 650 °C count as those ends, and without graphite 9 of the 15 precursors didn't decompose below 650 °C. Most of the processes that grew the metal burn the ligands of Ru, Rh or Ir, and none confirms the model's growth from a chloride, or of a silicide or an aluminide.", "Against the tabulated enthalpies of 26 whole reactions of 12 precursors (halides, carbonyls and RuO₄), for each molecule of precursor, the mean absolute error was 1.57 eV (47% of the mean size) in rev-vdW-DF2, 1.59 (47%) in r²SCAN+rVV10, 1.94 (57%) in optB88-vdW and 1.76 (52%) in RPBE. Every one was too far uphill in every method, so the methods' spread doesn't show this error. VASP repeated three of them in all but RPBE, and was a further 0.05 to 0.36 eV uphill (2% to 13% of the error). In rev-vdW-DF2, 93 differences between them of over 0.3 eV (5.1 on average) were 15% off, and 95% had the right sign. So rev-vdW-DF2 missed our pass mark (0.5 eV and 15%). For 3 that burn two precursors' ligands, the mean absolute error was 5.53 eV (8.9% of the mean size) in rev-vdW-DF2, 4.46 (7.1%) in r²SCAN+rVV10, 5.67 (9.1%) in optB88-vdW and 4.88 (7.8%) in RPBE. So rev-vdW-DF2 missed our pass mark (the same).", "Against 15 barriers of small molecules on Ru, Rh, Ir and NiAl, derived from measurements (three are those of functionals that match molecular beams, one of them RPBE), the mean absolute error was 0.41 eV (46% of the mean size) in rev-vdW-DF2, 0.50 (55%) in r²SCAN+rVV10, 0.35 (39%) in optB88-vdW and 0.16 (18%) in RPBE. On average rev-vdW-DF2 put the 7 from the gas 0.56 eV (77%) too low, the 5 splittings on the surface 0.29 eV (31%) too low and the 3 recombinations 0.28 eV (22%) too high. In rev-vdW-DF2, 29 differences between them of over 0.2 eV (0.87 on average) were 58% off, and 86% had the right sign. So rev-vdW-DF2 missed our pass mark (0.2 eV and 25%, with differences under 50% off and 85% right in sign). RPBE met it. Trends between faces are barely tested. No measured case had a halogen, a precursor or a large ligand, or was on Mo or a silicide.", "Against 9 binding energies of H, O and small molecules on Ru, Rh and Ir, derived from measurements, the mean absolute error was 0.33 eV (29% of the mean size) in rev-vdW-DF2, 0.49 (43%) in r²SCAN+rVV10, 0.33 (29%) in optB88-vdW and 0.29 (25%) in RPBE. In rev-vdW-DF2, all of them were too strong. RPBE's error is mostly that of NH₃ and two alkanes, which it binds too weakly or not at all. In rev-vdW-DF2, 7 differences between them of over 0.2 eV (0.61 on average) were 25% off, and 100% had the right sign. So rev-vdW-DF2 missed our pass mark (0.2 eV and 25%, with differences under 50% off and 85% right in sign). Trends between faces are barely tested. No measured case had a halogen, a precursor or a large ligand, or was on Mo or a compound."], "this_network": {"fragments": 89, "steps": {"with a saddle": 125, "with no saddle on their lowest proposed path": 2, "with an estimated top": 1}, "layers": 18}, "how_steps_are_given": "Each functional's list is the reaction energy and the barrier (electronic, in eV), and log10 of the rate constant per second at 200, 300 and 400 °C. All are for the bare face, and count from reactants that lie apart, so crowding changes them. A rate is the constant times each reactant's coverage, and a landing's is for one site at its dose's pressure. The bonds and the prefactor are rev-vdW-DF2's, and the prefactor goes with the electronic barrier at 300 °C. The lists of fastest steps rank only scissions, chosen transfers and desorption, and not additions or most other reverse steps, which may be faster.", "cycle": {"simulation": "rev-vdW-DF2's at 225 °C", "outcome": "self-limited growth, off the film's composition, with solid C favoured", "its last cycle's balance for each Cu atom, to two figures, without traces but with side reactions, which an endless supply of gas can make huge": "3.8 [Al(N(CH3)2)3]2(g) + Cu(P(CH3)3)Cp(g) → 0.038 Cu9Al4(s) + 0.65 CuAl(s) + 5.7 AlH(N(CH3)2)2(g) + AlCp(g) + P(CH3)3(g) + 11 CH3NCH2(g) + 2.7 H2(g)", "route": "One closed route along that cycle's net flows, for one unit of CuAl. Others run beside it, so its net reaction needn't be the balance. On balance this route takes up no H2.", "net": {"reaction": "[Al(N(CH3)2)3]2(g) + Cu(P(CH3)3)Cp(g) → CuAl(s) + AlCp(g) + P(CH3)3(g) + 6 CH3NCH2(g) + 3 H2(g)", "electronic energy, and free energy at 200, 300 and 400 °C with each gas at 1 bar, in eV": {"rev-vdW-DF2": [10.51, 2.7, 1.32, -0.05], "r²SCAN+rVV10": [11.81, 3.99, 2.61, 1.24], "optB88-vdW": [10.85, 3.03, 1.66, 0.28], "RPBE": [7.79, -0.03, -1.41, -2.78]}, "agreement": "The functionals disagree on the sign at 300 °C, where they differ by up to 4.02 eV, or 230% of its mean size.", "by_other_methods": {"about": "Enthalpy at 298 K, partly from measurement. The gases and the solid's free atoms are in each method, in Gaussians, with rev-vdW-DF2's vibrations. The atoms condense by their elements' measured enthalpies of sublimation (CRC Handbook, 2000), and a compound forms from its elements in rev-vdW-DF2. It has no spin–orbit coupling, whose lowering of a heavy atom would put deposition further downhill. No rate or simulation uses it. Against the tabulated enthalpies of 12 reductions of gaseous halides and oxides by H₂, the mean absolute error was 0.46 eV (20% of the mean size) in ωB97M-V, 0.55 (23%) in ωB97M(2) and 0.35 (15%) in CCSD(T). So ωB97M-V missed our pass mark (0.5 eV and 15%). On the 26 reactions by which the slabs' methods were checked, the mean absolute error was 0.72 eV (21% of the mean size) in ωB97M-V, 0.85 (25%) in ωB97M(2) and 0.32 (9.4%) in CCSD(T). On the 3 that burn ligands, the mean absolute error was 1.68 eV (2.7% of the mean size) in ωB97M-V, 1.68 (2.7%) in ωB97M(2) and 0.32 (2.1%) in CCSD(T) (on the 1 that gave a value). No scored case had Rh or Ir.", "enthalpy_at_25_°C_eV": {"ωB97M-V": 10.51, "ωB97M(2)": 10.9}}}, "doses": [{"dose": "Cu(P(CH3)3)Cp", "sum": "13/5 CuAl(s) + Cu(P(CH3)3)Cp(g) → 2/5 Cu9Al4(s) + AlCp(g) + P(CH3)3(g)", "steps": [{"step": "Cu(P(CH3)3)Cp(g) → Cu(P(CH3)3)(Cp)*", "rev-vdW-DF2": [-1.77, 0.0, 3.8, 3.7, 3.7], "r²SCAN+rVV10": [-1.78, 0.0, 3.8, 3.7, 3.7], "optB88-vdW": [-1.93, 0.0, 3.8, 3.7, 3.7], "RPBE": [-0.47, 0.0, 3.2, 2.5, 2.0]}, {"step": "Cu(P(CH3)3)(Cp)* → Cu(P(CH3)3)* + (Cp)*", "rev-vdW-DF2": [-0.89, 0.04, 12.1, 12.2, 12.2], "r²SCAN+rVV10": [-0.95, 0.06, 11.9, 12.0, 12.1], "optB88-vdW": [-0.81, 0.03, 12.2, 12.2, 12.3], "RPBE": [-1.02, 0.01, 12.4, 12.4, 12.4], "bonds_at_the_saddle": "Cu–C 2.60 Å", "log10_prefactor": 12.5}, {"step": "Cu(P(CH3)3)* → Cu* + P(CH3)3*", "rev-vdW-DF2": [0.51, 0.77, 4.7, 6.0, 7.0], "r²SCAN+rVV10": [0.49, 0.94, 2.9, 4.6, 5.8], "optB88-vdW": [0.45, 0.74, 5.0, 6.3, 7.3], "RPBE": [0.7, 0.92, 3.0, 4.7, 5.9], "bonds_at_the_saddle": "Cu–P 2.78 Å", "log10_prefactor": 12.8}, {"step": "P(CH3)3* → P(CH3)3(g)", "rev-vdW-DF2": [1.19, 1.19, 4.4, 6.4, 7.7], "r²SCAN+rVV10": [1.32, 1.32, 3.0, 5.2, 6.8], "optB88-vdW": [1.22, 1.22, 4.0, 6.1, 7.5], "RPBE": [0.5, 0.5, 11.8, 12.5, 12.9], "log10_prefactor": 16.8}, {"step": "Cu* → Cu(s)", "reaction_energy_eV": {"rev-vdW-DF2": -0.4, "r²SCAN+rVV10": -0.4, "optB88-vdW": -0.36, "RPBE": -0.32}}, {"step": "Al(Cp)* → AlCp(g)", "rev-vdW-DF2": [1.29, 1.29, 2.9, 5.1, 6.6], "r²SCAN+rVV10": [1.55, 1.55, 0.1, 2.8, 4.7], "optB88-vdW": [1.28, 1.28, 3.0, 5.2, 6.7], "RPBE": [0.85, 0.85, 7.6, 9.0, 9.9], "log10_prefactor": 16.5}, {"step": "Al* + (Cp)* → Al(Cp)*", "note": "Its lowest proposed path had no saddle. Any further barrier is the height of a pose on that path over the lowest one.", "rev-vdW-DF2": [0.37, 2.2, 4.0, 5.3], "r²SCAN+rVV10": [0.28, 0.96, 2.5, 4.3, 5.5], "optB88-vdW": [0.37, 0.97, 2.4, 4.2, 5.4], "RPBE": [0.07, 1.06, 1.4, 3.4, 4.8], "log10_prefactor": 12.7}, {"step": "9/5 CuAl(s) → 1/5 Cu9Al4(s) + Al*", "times": "2", "reaction_energy_eV": {"rev-vdW-DF2": 0.31, "r²SCAN+rVV10": 0.42, "optB88-vdW": 0.28, "RPBE": 0.26}}, {"step": "Cu(s) + Al* → CuAl(s)", "reaction_energy_eV": {"rev-vdW-DF2": -0.51, "r²SCAN+rVV10": -0.64, "optB88-vdW": -0.46, "RPBE": -0.46}}]}, {"dose": "Al(N(CH3)2)3", "sum": "2/5 Cu9Al4(s) + [Al(N(CH3)2)3]2(g) → 18/5 CuAl(s) + 6 CH3NCH2(g) + 3 H2(g)", "steps": [{"step": "[Al(N(CH3)2)3]2(g) → 2 Al(N(CH3)2)3*", "rev-vdW-DF2": [-3.48, 0.0, 4.7, 4.6, 4.3], "r²SCAN+rVV10": [-3.73, 0.0, 4.7, 4.6, 4.5], "optB88-vdW": [-3.56, 0.0, 4.7, 4.6, 4.5], "RPBE": [-1.29, 0.0, -0.3, -1.7, -2.7]}, {"step": "Al(N(CH3)2)3* → Al(N(CH3)2)2* + N(CH3)2*", "times": "2", "rev-vdW-DF2": [0.05, 0.87, 4.4, 6.0, 7.1], "r²SCAN+rVV10": [0.07, 1.09, 2.0, 4.0, 5.4], "optB88-vdW": [0.06, 0.84, 4.7, 6.2, 7.3], "RPBE": [0.04, 0.59, 7.3, 8.4, 9.1], "bonds_at_the_saddle": "Al–N 3.19 Å", "log10_prefactor": 13.6}, {"step": "Al(N(CH3)2)2* → Al(N(CH3)2)* + N(CH3)2*", "times": "2", "rev-vdW-DF2": [0.31, 0.76, 5.5, 6.9, 7.8], "r²SCAN+rVV10": [0.15, 0.76, 5.5, 6.9, 7.8], "optB88-vdW": [0.43, 0.78, 5.3, 6.7, 7.7], "RPBE": [0.31, 0.85, 4.5, 6.1, 7.2], "bonds_at_the_saddle": "Al–N 3.64 Å", "log10_prefactor": 13.6}, {"step": "Al(N(CH3)2)* → Al* + N(CH3)2*", "times": "2", "rev-vdW-DF2": [-0.05, 0.58, 7.4, 8.4, 9.2], "r²SCAN+rVV10": [-0.18, 0.73, 5.8, 7.1, 8.0], "optB88-vdW": [-0.03, 0.55, 7.7, 8.7, 9.4], "RPBE": [-0.04, 0.49, 8.3, 9.2, 9.8], "bonds_at_the_saddle": "Al–N 3.24 Å", "log10_prefactor": 13.5}, {"step": "N(CH3)2* → CH3NCH2* + H*", "times": "6", "rev-vdW-DF2": [-0.22, 0.96, 4.2, 5.8, 6.9], "r²SCAN+rVV10": [-0.14, 1.19, 1.7, 3.7, 5.1], "optB88-vdW": [-0.31, 0.91, 4.7, 6.2, 7.3], "RPBE": [-0.16, 0.89, 5.0, 6.4, 7.4], "bonds_at_the_saddle": "C–H 1.99 Å", "log10_prefactor": 14.2}, {"step": "CH3NCH2* → CH3NCH2(g)", "times": "6", "rev-vdW-DF2": [2.39, 2.39, -6.7, -2.4, 0.6], "r²SCAN+rVV10": [2.67, 2.67, -9.7, -4.9, -1.5], "optB88-vdW": [2.46, 2.46, -7.4, -3.0, 0.1], "RPBE": [1.57, 1.57, 2.1, 4.8, 6.7], "log10_prefactor": 18.6}, {"step": "1/5 Cu9Al4(s) + Al* → 9/5 CuAl(s)", "times": "2", "reaction_energy_eV": {"rev-vdW-DF2": -0.31, "r²SCAN+rVV10": -0.42, "optB88-vdW": -0.28, "RPBE": -0.26}}, {"step": "2 H* → H2*", "times": "3", "rev-vdW-DF2": [0.13, 0.76, 5.3, 6.6, 7.6], "r²SCAN+rVV10": [0.1, 0.66, 6.5, 7.6, 8.4], "optB88-vdW": [0.22, 0.9, 3.9, 5.5, 6.6], "RPBE": [0.07, 0.81, 4.8, 6.2, 7.2], "bonds_at_the_saddle": "H–H 1.10 Å", "log10_prefactor": 13.3}, {"step": "H2* → H2(g)", "times": "3", "rev-vdW-DF2": [0.05, 0.05, 11.3, 11.2, 11.2], "r²SCAN+rVV10": [0.05, 0.05, 11.3, 11.3, 11.2], "optB88-vdW": [0.06, 0.06, 11.2, 11.1, 11.1], "RPBE": [-0.01, 0.0, 12.0, 11.8, 11.6], "log10_prefactor": 11.7}]}]}, "competing_reactions": {"fastest_steps_of_each_reactant_and_ligand": {"Cu(P(CH3)3)(Cp)*": [{"step": "Cu(P(CH3)3)(Cp)* → Cu(P(CH3)3)* + (Cp)*", "values": "as above"}, {"step": "Cu(P(CH3)3)(Cp)* + H* → Cu(P(CH3)3)* + CpH*", "note": "Its top isn't a converged saddle, but is held where a learned potential's was.", "rev-vdW-DF2": [-1.32, 9.2, 9.6, 9.9], "r²SCAN+rVV10": [-1.59, 0.09, 10.5, 10.7, 10.8], "optB88-vdW": [-1.19, 0.26, 8.7, 9.2, 9.6], "RPBE": [-1.36, 0.32, 8.1, 8.7, 9.1], "log10_prefactor": 11.5}, {"step": "Cu(P(CH3)3)(Cp)* → Cu(Cp)* + P(CH3)3*", "rev-vdW-DF2": [-0.46, 0.35, 8.8, 9.5, 9.9], "r²SCAN+rVV10": [-0.61, 0.39, 8.4, 9.1, 9.7], "optB88-vdW": [-0.39, 0.36, 8.8, 9.5, 9.9], "RPBE": [-0.67, 0.41, 8.2, 9.0, 9.5], "bonds_at_the_saddle": "Cu–P 2.76 Å", "log10_prefactor": 12.6}, {"step": "Cu(P(CH3)3)(Cp)* → Cu(P(CH3)3)Cp(g)", "rev-vdW-DF2": [1.77, 1.77, -0.3, 2.9, 5.1], "r²SCAN+rVV10": [1.78, 1.78, -0.4, 2.7, 4.9], "optB88-vdW": [1.93, 1.93, -2.0, 1.4, 3.8], "RPBE": [0.47, 0.47, 13.0, 13.1, 13.1], "log10_prefactor": 18.4}], "Al(N(CH3)2)3*": [{"step": "Al(N(CH3)2)3* → Al(N(CH3)2)2* + N(CH3)2*", "values": "as above"}, {"step": "Al(N(CH3)2)3* → Al(N(CH3)2)3(g)", "rev-vdW-DF2": [2.69, 2.69, -8.6, -3.8, -0.4], "r²SCAN+rVV10": [2.92, 2.92, -11.1, -5.8, -2.2], "optB88-vdW": [2.8, 2.8, -9.8, -4.7, -1.2], "RPBE": [1.07, 1.07, 8.6, 10.4, 11.7], "log10_prefactor": 19.8}], "H2*": [{"step": "H2* → H2(g)", "values": "as above"}, {"step": "H2* → 2 H*", "rev-vdW-DF2": [-0.13, 0.63, 3.9, 4.9, 5.5], "r²SCAN+rVV10": [-0.1, 0.56, 4.7, 5.5, 6.0], "optB88-vdW": [-0.22, 0.68, 3.5, 4.5, 5.2], "RPBE": [-0.07, 0.73, 2.8, 4.0, 4.7], "bonds_at_the_saddle": "H–H 1.10 Å", "log10_prefactor": 10.4}], "P(CH3)3*": [{"step": "P(CH3)3* → P(CH3)3(g)", "values": "as above"}, {"step": "P(CH3)3* → P(CH3)2* + CH3*", "rev-vdW-DF2": [-0.2, 1.59, -3.1, -0.2, 1.8], "r²SCAN+rVV10": [-0.12, 1.73, -4.5, -1.4, 0.8], "optB88-vdW": [-0.27, 1.61, -3.3, -0.4, 1.7], "RPBE": [-0.29, 1.74, -4.6, -1.4, 0.8], "bonds_at_the_saddle": "C–P 2.37 Å", "log10_prefactor": 13.8}], "(Cp)*": [{"step": "(Cp)* → cyclo[CCHCHCHCH]* + H*", "rev-vdW-DF2": [0.01, 1.34, -0.6, 1.6, 3.1], "r²SCAN+rVV10": [-0.12, 1.23, 0.6, 2.6, 4.0], "optB88-vdW": [-0.06, 1.34, -0.6, 1.6, 3.1], "RPBE": [0.08, 1.53, -2.6, -0.1, 1.7], "bonds_at_the_saddle": "C–H 1.56 Å", "log10_prefactor": 13.4}, {"step": "(Cp)* → CHCHCHCHCH*", "rev-vdW-DF2": [0.06, 1.49, -2.7, -0.2, 1.7], "r²SCAN+rVV10": [-0.14, 1.49, -2.7, -0.1, 1.7], "optB88-vdW": [-0.01, 1.4, -1.8, 0.6, 2.3], "RPBE": [0.31, 1.61, -4.0, -1.2, 0.8], "bonds_at_the_saddle": "C–C 2.34 Å", "log10_prefactor": 12.9}], "N(CH3)2*": [{"step": "N(CH3)2* → CH3NCH2* + H*", "values": "as above"}]}, "the_precursor_alone": {"about": "One dose and purge of the precursor on the clean face at 400 °C, in rev-vdW-DF2's simulation.", "gases_given_off_less_taken_up_per_nm2": {"Cu(P(CH3)3)Cp(g)": -18, "P(CH3)3(g)": 18, "AlCp(g)": 10, "CpH(g)": 5.4, "H2(g)": 0.18, "C2H2(g)": 0.17}, "left_on_each_nm2": {"Cu*": 7.0, "cyclo[CCCHCHCH]*": 2.8, "C*": 0.098}, "one_of_its_routes": "Cu(P(CH3)3)Cp(g) → Cu(s) + 2/3 CpH(g) + P(CH3)3(g) + 1/3 cyclo[CCCHCHCH]*", "steps": [{"step": "Cu(P(CH3)3)Cp(g) → Cu(P(CH3)3)(Cp)*", "values": "as above"}, {"step": "Cu(P(CH3)3)(Cp)* → Cu(P(CH3)3)* + (Cp)*", "values": "as above"}, {"step": "Cu(P(CH3)3)* → Cu* + P(CH3)3*", "values": "as above"}, {"step": "(Cp)* → cyclo[CCHCHCHCH]* + H*", "times": "1/3", "values": "as above"}, {"step": "cyclo[CCHCHCHCH]* → cyclo[CCCHCHCH]* + H*", "times": "1/3", "rev-vdW-DF2": [0.32, 1.33, 0.8, 3.0, 4.6], "r²SCAN+rVV10": [0.48, 1.56, -1.7, 0.9, 2.8], "optB88-vdW": [0.19, 1.24, 1.8, 3.8, 5.2], "RPBE": [0.36, 1.26, 1.5, 3.6, 5.0], "bonds_at_the_saddle": "C–H 1.60 Å", "log10_prefactor": 14.7}, {"step": "(Cp)* + H* → CpH*", "times": "2/3", "rev-vdW-DF2": [-0.42, 0.64, 5.4, 6.5, 7.3], "r²SCAN+rVV10": [-0.64, 0.68, 5.0, 6.2, 7.0], "optB88-vdW": [-0.39, 0.67, 5.1, 6.3, 7.1], "RPBE": [-0.34, 0.7, 4.8, 6.0, 6.8], "bonds_at_the_saddle": "C–H 1.63 Å", "log10_prefactor": 12.2}, {"step": "CpH* → CpH(g)", "times": "2/3", "rev-vdW-DF2": [1.52, 1.52, 2.3, 5.0, 6.9], "r²SCAN+rVV10": [1.73, 1.73, 0.1, 3.2, 5.3], "optB88-vdW": [1.57, 1.57, 1.8, 4.6, 6.5], "RPBE": [0.62, 0.62, 12.0, 13.0, 13.1], "log10_prefactor": 18.4}, {"step": "P(CH3)3* → P(CH3)3(g)", "values": "as above"}, {"step": "Cu* → Cu(s)", "values": "as above"}]}, "by_thermodynamics": {"about": "Each reactant's most favourable overall reaction by itself or with the film, whatever its rate, among the calculated solids and this network's gases, by rev-vdW-DF2's free energy at 300 °C.", "Cu(P(CH3)3)Cp": {"reaction": "38/3 CuAl2(s) + Cu(P(CH3)3)Cp(g) → 8/3 Al4C3(s) + 41/3 CuAl(s) + AlP(s) + 7 H2(g)", "electronic energy, and free energy at 200, 300 and 400 °C with each gas at 1 bar, in eV": {"rev-vdW-DF2": [-4.44, -8.19, -8.65, -9.12], "r²SCAN+rVV10": [-5.61, -9.37, -9.83, -10.3], "optB88-vdW": [-6.18, -9.93, -10.39, -10.86], "RPBE": [-0.82, -4.57, -5.03, -5.5]}, "agreement": "The functionals agree on the sign at 300 °C, where they differ by up to 5.36 eV, or 63% of its mean size."}, "Al(N(CH3)2)3": {"reaction": "20 CuAl2(s) + [Al(N(CH3)2)3]2(g) → 4 Al4C3(s) + 20 CuAl(s) + 6 AlN(s) + 18 H2(g)", "electronic energy, and free energy at 200, 300 and 400 °C with each gas at 1 bar, in eV": {"rev-vdW-DF2": [-13.67, -25.61, -27.24, -28.9], "r²SCAN+rVV10": [-15.95, -27.9, -29.53, -31.19], "optB88-vdW": [-16.88, -28.82, -30.45, -32.11], "RPBE": [-7.73, -19.67, -21.3, -22.96]}, "agreement": "The functionals agree on the sign at 300 °C, where they differ by up to 9.15 eV, or 34% of its mean size."}, "H2": "none"}, "decomposition_in_the_gas": {"method": "Single points in Gaussian bases in our DFT code, on PBE0-D3(BJ) structures, for the single steps that a search with the learned potential OrbMol-v2 found likeliest. Saddles have transition-state theory's rates, and bonds that break without one a ceiling, from rejoining at every collision. The rates are for 10 Pa of the vapour in 100 Pa of N2, and are forward ones alone, so less is lost where the products rejoin. Surfaces, chains and routes of several steps aren't counted, and can be far faster. Against 5 measured rates of silanes' and aluminium alkyls' eliminations at high pressure, the rates were off by a mean factor of 18.1 in ωB97M-V, 19.8 in PBE0-D3(BJ) and 86.0 in r²SCAN-D4. As free-energy barriers, in ωB97M-V, 8 differences between them of over 0.2 eV (0.68 on average) were 29% off, and 100% had the right sign. So ωB97M-V missed our pass mark (tenfold, with differences under 50% off and 85% right in sign). No transition metal's rate was checked, nor the slowing at low pressure. These rates aren't in the simulation.", "Cu(P(CH3)3)Cp": {"fastest_at_400_°C": "Cu(P(CH3)3)Cp → CuCp + P(CH3)3", "doubts": ["Some of these results are doubtful; see the notes after them."], "log10 of a ceiling on the calculated channels' forward rate per second at 200, 300 and 400 °C": {"ωB97M-V": [-5.2, -1.2, 1.6], "PBE0-D3(BJ)": [-7.0, -2.7, 0.3], "r²SCAN-D4": [-10.7, -5.7, -2.3], "ωB97M(2)": [-9.4, -4.7, -1.4], "CCSD(T)": [-8.1, -3.6, -0.4]}, "notes_on_the_results": {"doubts": ["ωB97M-V's energy of Cu(P(CH3)3)Cp → CuCp + P(CH3)3 is 26 kJ/mol below CCSD(T)'s 240 (both electronic), so the main value is unsure."]}}, "Al(N(CH3)2)3": {"fastest_at_400_°C": "Al(N(CH3)2)3 → AlH(N(CH3)2)2 + CH3NCH2", "doubts": ["These are the rates of the route through single Al(N(CH3)2)3 alone, and neither the vapour's rate nor a ceiling on it: at 300 °C it's mostly oligomers, which may decompose far faster by themselves.", "Some of these results are doubtful; see the notes after them."], "log10 of the calculated channels' forward rate per second at 200, 300 and 400 °C": {"ωB97M-V": [-10.5, -5.0, -1.2], "PBE0-D3(BJ)": [-9.6, -4.3, -0.5], "r²SCAN-D4": [-8.3, -3.2, 0.4], "ωB97M(2)": [-10.5, -5.0, -1.2], "CCSD(T)": [-10.8, -5.3, -1.4]}, "notes_on_the_results": {"doubts": ["The splitting of Al2(N(CH3)2)6 isn't counted as decomposition. In ωB97M-V, under 0.1% of the formula units in 10 Pa are single Al(N(CH3)2)3 at 100 °C, and 16.8% at 400 °C. The total lacks their reactions with each other, and the oligomers' own channels."]}}, "H2": {"fastest_at_400_°C": "H2 → 2 H", "log10 of a ceiling on the calculated channels' forward rate per second at 200, 300 and 400 °C": {"ωB97M-V": [-39.8, -31.6, -25.8], "PBE0-D3(BJ)": [-38.0, -30.1, -24.5], "r²SCAN-D4": [-39.4, -31.3, -25.6], "ωB97M(2)": [-39.8, -31.6, -25.8], "CCSD(T)": [-40.2, -31.9, -26.1]}}}}, "simulated_growth": {"about": "Simulated every 25 °C. Growth is the metal's atoms a nm² in the last cycle, and counts from 0.15. It's unlimited, as in chemical vapour deposition, if it's over 30 or if a dose of the precursor by itself still deposits over a quarter as much after 200 to 1,900 s of it, on the shared steps, which lack any traps or routes that this cycle's add. That deposit may then still be changing, by tenfold or more. What one reactant deposits otherwise is named at about that share, and etching is a net loss of the metal. Such rates assume an endless supply of gas. Self-limited growth needn't be saturated, since the cycle may clear the residues that stop a reactant by itself. A window is where growth is self-limited, the metal's share of the deposit is within 9 at.% of the film's, the precursor doesn't go on depositing with its residues, and no foreign solid is named. One is named only if it's favoured at the end of every dose (in unlimited growth, of the precursor's), among the elements and the incomplete set of compounds, nearly all binary, that were calculated. The face also has to hold over one atom a nm² of each of its foreign elements, even if only in whole ligands, so a solid may be favoured within a window too. Of several, the one that gains most for each of its atoms is named, though another may be more stable. Where the cycles swing, and no solid passes that test in all of them, one that passes it in over half of them is named. All four functionals put every checked deposition from a halide, a carbonyl or RuO4 too far uphill, by about half of its enthalpy's mean size, so a lack of growth, or etching, may be false even where they agree.", "doubt": "As the precursor lands, a ligand already lets go of much of its hold on the metal, so its binding includes that, and its first barriers aren't those of the whole molecule. Whether a search finds such a form is partly chance, and can make similar precursors' binding differ by over 2 eV. The precursor's carbon has no sink in the model's main runs, so any that stays shuts the face, and limits the growth by assumption. A lack of deposition by the precursor alone, or a window's upper end, is therefore no sign that it's stable. In the other limit, if its carbon can also become graphite with no barrier, which may be too easy, the precursor alone first goes on depositing at 325 °C in rev-vdW-DF2. Only bare C atoms and chains become graphite, so any other fragments can jam the face, and delay that by over 100 K. At 200 °C in rev-vdW-DF2; 325 °C in r²SCAN+rVV10; 250 to 275 °C in optB88-vdW; 250 to 275 and 325 to 350 °C in RPBE the cycles don't settle, but swing, and their mean is given. Such swings need the model's uniform layer, and may not be real. In rev-vdW-DF2 at 150 °C a dose converts or removes nearly all of the main solid in the one layer within reach, so with a deeper reach it might go on. Near or below the simulated amounts of Cu* and N*, DFT's layers rebuild the face or react, so their saturation is unsure, and a real face may go on reacting.", "rev-vdW-DF2": {"outcomes": {"50 °C": "no growth of CuAl2", "75 °C": "no growth of CuAl2, with solid C favoured", "100 to 125 °C": "self-limited growth, off the film's composition, with solid C favoured", "150 °C": "self-limited growth, off the film's composition, with solid C favoured; a dose converts or removes nearly all of the main solid within reach, so the amounts may depend on that assumed depth", "175 to 275 °C": "self-limited growth, off the film's composition, with solid C favoured", "300 °C": "self-limited growth, with solid C favoured", "325 °C": "no growth of CuAl2, with solid AlN favoured", "350 to 375 °C": "no growth of CuAl2, with solid C favoured", "400 to 500 °C": "self-limited growth, off the film's composition, with solid C favoured", "525 to 575 °C": "self-limited growth, off the film's composition, with solid C favoured; a dose converts or removes nearly all of the main solid within reach, so the amounts may depend on that assumed depth", "600 °C": "the equations couldn't be integrated", "625 °C": "self-limited growth, off the film's composition; a dose converts or removes nearly all of the main solid within reach, so the amounts may depend on that assumed depth", "650 °C": "growth, off the film's composition; a dose converts or removes nearly all of the main solid within reach, so the amounts may depend on that assumed depth; the co-reactant by itself, from the clean face, goes on depositing its own metal"}, "°C": [100, 150, 200, 250, 300, 350, 400], "Cu in a cycle": [0.37, 2.6, 1.5, 1.4, 1.2, 0.042, 0.39], "Al in a cycle": [0.064, 1.1, 1.0, 1.3, 1.6, 0, 0], "Cu from the precursor alone, with no sink for its carbon": [0, 0.0062, 0, 0, 0.012, 0, 0], "Cu from the precursor alone, if its residues can form solids, and its carbon graphite, with no barrier": [0, 0.0062, 0, 0.019, 0.12, 1.6, 8.0], "atoms from Al(N(CH3)2)3 alone, in one dose after a long exposure of the clean face": [0.0065, 0.3, -0.0098, 0, 0, 0, 0], "still_changing_in_the_last_cycle": "75, 150 to 175, 225 and 325 to 375 °C", "earlier_cycles_that_did_grow_where_the_last_doesn't,_if_ten_or_more": {"325 °C": 94, "350 °C": 48, "375 °C": 21}, "where_the_layer_swings_from_cycle_to_cycle_so_that_the_last_ones'_mean_is_given": "200, 300, 500 and 550 °C", "C left in broken ligands by its first dose": [0.013, 0.86, 8.3, 14, 14, 14, 14], "at_75_°C_where_the_cycles_give_no_growth": {"left_on_each_nm2": {"Cu*": 4.9, "CH3NCH2*": 4.6, "Al(N(CH3)2)3*": 1.7}, "most_limiting_step": "CH3NCH2* → CH3NCH2(g), in the dose and purge of Al(N(CH3)2)3. Its barrier on the bare face is 2.39 eV. Made ten times faster both ways, it raises the growth a few cycles later from 0.1 to 0.21, the most of 7 tried that pile up no residue. Over the last 20 of 200 more cycles the mean growth is 0.21 with that haste, and 0.1 without."}}, "r²SCAN+rVV10": {"outcomes": {"50 °C": "no growth of CuAl2", "75 to 175 °C": "no growth of CuAl2, with solid C favoured", "200 °C": "growth, off the film's composition, with solid C favoured; the co-reactant by itself, from the clean face, goes on depositing its own metal", "225 to 250 °C": "self-limited growth, off the film's composition, with solid C favoured", "275 °C": "self-limited growth, off the film's composition, with solid C favoured; a dose converts or removes nearly all of the main solid within reach, so the amounts may depend on that assumed depth", "300 °C": "self-limited growth, off the film's composition, with solid AlN favoured", "325 °C": "self-limited growth, off the film's composition, with solid AlN favoured; a dose converts or removes nearly all of the main solid within reach, so the amounts may depend on that assumed depth", "350 °C": "no growth of CuAl2, with solid AlN favoured", "375 to 650 °C": "self-limited growth, off the film's composition, with solid C favoured"}, "°C": [100, 150, 200, 250, 300, 350, 400], "Cu in a cycle": [0.012, 0.082, 0.29, 1.8, 0.71, 0.14, 0.37], "Al in a cycle": [0, 0.025, 0.11, 0.84, 0.76, 0.12, 0], "Cu from the precursor alone, with no sink for its carbon": [0.022, 0, 0, 0, 0.026, 0.014, 0], "Cu from the precursor alone, if its residues can form solids, and its carbon graphite, with no barrier": [0.022, 0, 0, 0.016, 0.015, 0.25, 2.0], "atoms from Al(N(CH3)2)3 alone, in one dose after a long exposure of the clean face": [0, 0.0071, 0.6, 0, -0.08, 0, 0], "still_changing_in_the_last_cycle": "50, 125, 275 and 350 °C", "earlier_cycles_that_did_grow_where_the_last_doesn't,_if_ten_or_more": {"50 °C": 46, "75 °C": 16, "175 °C": 25, "350 °C": 36}, "where_the_layer_swings_from_cycle_to_cycle_so_that_the_last_ones'_mean_is_given": "325 and 625 °C", "C left in broken ligands by its first dose": [0.34, 10, 14, 14, 14, 14, 14], "at_175_°C_where_the_cycles_give_no_growth": {"left_on_each_nm2": {"Al(N(CH3)2)3*": 1.7, "cyclo[CCCHCHCH]*": 1.6, "cyclo[CCHCHCHCH]*": 1.2, "Cu*": 0.53}, "most_limiting_step": "None was confirmed. Making CH3NCH2* → CH3NCH2(g) ten times faster both ways raises the growth a few cycles later from 0.14 to 0.31, the most of 8 tried that pile up no residue, but that gain fades. Over the last 20 of 200 more cycles the mean growth is 0.18 with that haste, and 0.13 without. No other step was followed so long."}}, "optB88-vdW": {"outcomes": {"50 °C": "no growth of CuAl2, with solid AlN favoured", "75 °C": "no growth of CuAl2, with solid C favoured", "100 to 175 °C": "self-limited growth, off the film's composition, with solid C favoured", "200 °C": "self-limited growth, off the film's composition, with solid C favoured; a dose converts or removes nearly all of the main solid within reach, so the amounts may depend on that assumed depth", "225 to 250 °C": "no growth of CuAl2, with solid C favoured", "275 °C": "self-limited growth, off the film's composition, with solid C favoured", "300 to 325 °C": "no growth of CuAl2, with solid C favoured", "350 to 650 °C": "self-limited growth, off the film's composition, with solid C favoured"}, "°C": [100, 150, 200, 250, 300, 350, 400], "Cu in a cycle": [0.25, 1.3, 4.3, 0.12, 0.024, 0.35, 1.3], "Al in a cycle": [0.025, 0.44, 2.2, 0.12, 0, 0, 0], "Cu from the precursor alone, with no sink for its carbon": [0.0053, 0, 0.0095, 0.021, 0, 0, 0], "Cu from the precursor alone, if its residues can form solids, and its carbon graphite, with no barrier": [0.0053, 0, 0.012, 0.019, 0.012, 1.6, 10], "still_changing_in_the_last_cycle": "75, 150, 225 and 300 °C", "earlier_cycles_that_did_grow_where_the_last_doesn't,_if_ten_or_more": {"225 °C": 98, "300 °C": 52, "325 °C": 18}, "where_the_layer_swings_from_cycle_to_cycle_so_that_the_last_ones'_mean_is_given": "250 to 275 °C", "C left in broken ligands by its first dose": [0.014, 0.92, 8.8, 14, 14, 14, 16], "at_75_°C_where_the_cycles_give_no_growth": {"left_on_each_nm2": {"Cu*": 7.6, "CH3NCH2*": 4.9, "Al(N(CH3)2)3*": 1.7, "H*": 0.1}, "most_limiting_step": "CH3NCH2* → CH3NCH2(g), in the dose and purge of Al(N(CH3)2)3. Its barrier on the bare face is 2.46 eV. Made ten times faster both ways, it raises the growth a few cycles later from 0.031 to 0.091, the most of 9 tried that pile up no residue. Over the last 20 of 200 more cycles the mean growth is 0.13 with that haste, and 0.054 without."}}, "RPBE": {"°C": [100, 150, 200, 250, 300, 350, 400], "Cu in a cycle": [2.3, 0.55, -0.0096, 0.078, -0.29, 0.19, 2.4], "Al in a cycle": [1.0, 0.24, -0.023, -0.036, -0.14, 1.1, 2.8], "Cu from the precursor alone, with no sink for its carbon": [-0.032, 0, 0.012, 0.024, 0.0062, 0, 0.007], "Cu from the precursor alone, if its residues can form solids, and its carbon graphite, with no barrier": [-0.032, 0, 0.012, 0.025, 0.026, 0.026, 0.27], "still_changing_in_the_last_cycle": "125 to 225, 300 and 375 to 400 °C", "earlier_cycles_that_did_grow_where_the_last_doesn't,_if_ten_or_more": {"200 °C": 10}, "where_the_layer_swings_from_cycle_to_cycle_so_that_the_last_ones'_mean_is_given": "250 to 275 and 325 to 350 °C", "C left in broken ligands by its first dose": [0, 0, 0.1, 1.8, 5.8, 7.1, 7.3]}, "rev-vdW-DF2, if every adsorbate crowds every other": {"50 to 75 °C": "no growth of CuAl2, with solid AlN favoured", "100 °C": "no growth of CuAl2, with solid C favoured", "125 °C": "self-limited growth, off the film's composition, with solid C favoured", "150 to 300 °C": "no growth of CuAl2, with solid C favoured", "325 °C": "self-limited growth, off the film's composition, with solid AlN favoured", "350 to 375 °C": "self-limited growth, off the film's composition, with solid C favoured", "400 to 450 °C": "no growth of CuAl2, with solid AlN favoured", "475 to 500 °C": "self-limited growth, off the film's composition, with solid C favoured", "525 °C": "self-limited growth, off the film's composition, with solid AlN favoured", "550 to 575 °C": "no growth of CuAl2, with solid AlN favoured", "600 °C": "growth, off the film's composition, with solid AlN favoured; the co-reactant by itself, from the clean face, goes on depositing its own metal", "625 to 650 °C": "growth, off the film's composition, with solid AlN favoured; a dose converts or removes nearly all of the main solid within reach, so the amounts may depend on that assumed depth; the co-reactant by itself, from the clean face, goes on depositing its own metal"}}, "one_simulated_cycle": {"about": "Cycle 100 of rev-vdW-DF2's simulation at 225 °C, on each nm². Only the largest amounts are given.", "doses": [{"dose": "Cu(P(CH3)3)Cp", "gases_given_off_less_taken_up": {"Cu(P(CH3)3)Cp(g)": -1.5, "P(CH3)3(g)": 1.5, "AlCp(g)": 1.5, "H2(g)": 0.032, "CH3NCH2(g)": 0.018}, "left_after_its_purge": {"cyclo[CCCHCHCH]*": 2.5, "Al(N(CH3)2)3*": 1.5, "CH2*": 0.59, "N*": 0.38, "CH*": 0.18, "Al*": 0.15}, "change_in_solids": {"CuAl(s)": -3.7, "Cu9Al4(s)": 0.57}}, {"dose": "Al(N(CH3)2)3", "gases_given_off_less_taken_up": {"CH3NCH2(g)": 16, "AlH(N(CH3)2)2(g)": 8.4, "[Al(N(CH3)2)3]2(g)": -5.5, "H2(g)": 3.9, "HN(CH3)2(g)": 0.022, "Al(N(CH3)2)3(g)": 0.016}, "left_after_its_purge": {"cyclo[CCCHCHCH]*": 2.5, "Al(N(CH3)2)3*": 1.6, "CH2*": 0.63, "N*": 0.38, "Al*": 0.2, "CH*": 0.14}, "change_in_solids": {"CuAl(s)": 4.6, "Cu9Al4(s)": -0.51}}, {"dose": "H2", "gases_given_off_less_taken_up": {"CH3NCH2(g)": 0.15, "H2(g)": 0.071, "Al(N(CH3)2)3(g)": 0.0083}, "left_after_its_purge": {"cyclo[CCCHCHCH]*": 2.5, "Al(N(CH3)2)3*": 1.5, "CH2*": 0.63, "N*": 0.38, "Al*": 0.2, "CH*": 0.14}, "change_in_solids": {"CuAl(s)": 0.082}}]}, "simulated_window_up_to_400_°C": {"rev-vdW-DF2": "none", "r²SCAN+rVV10": "none", "optB88-vdW": "none", "RPBE": "none", "agreement": "No functional has one.", "rev-vdW-DF2, if every adsorbate crowds every other": "none", "self-limited growth, without the window's other conditions": {"rev-vdW-DF2": "100 to 300 and 400 °C", "r²SCAN+rVV10": "225 to 325 and 375 to 400 °C", "optB88-vdW": "100 to 200, 275 and 350 to 400 °C", "RPBE": "50 to 150 and 325 to 400 °C"}}}